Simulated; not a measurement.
{"formula": "YMgPt2Ga4", "space_group": "Amm2", "property": "orbital make-up of the electronic states", "method": {"name": "r²SCAN, with Löwdin's projections of the states", "program": "our DFT code", "known_error": "In our tests on 61 crystals, our DFT code and VASP agreed within 0.05 eV on a centre and 1 point on a share nine times in ten, but another choice of orbitals often changes a share by 10 to 60% of itself, and typically moves a centre by 0.1 eV, or by 0.3 for an early metal's d and 0.7 for a metal's p."}, "notes": ["Our DFT code projects the states on free atoms' orbitals, made orthogonal by Löwdin's method, and our own script averages over energy, so counts and shares are approximate.", "A shell's centre is the mean energy of the middle 80% of its filled states, over all its element's atoms, and its marks are the means around their 10% and 90% points. Its count includes its share of the bonds, so a formally empty shell has one too.", "Energies are from the Fermi level, and states are counted down to −12 eV, or −17 for Y 4d, Ga 4s and Ga 4p. A shell may have gaps between its marks, so its centre is a mean and needn't be a level. Weight in a distant band can pull a mark far out, and the centre too.", "Densities of states are of both spins, and are converged to about 5%, except beside narrow peaks and in dips. Those at the Fermi level are averaged over about 0.1 eV, so beside a steep edge they take in its tail.", "The rest of the states lies in shells that aren't named, such as most elements' outer s, or in no orbital, as between the atoms. Most metals' empty p shells aren't projected on, so their neighbours' counts and shares take in part of that weight.", "The d shell of Y is wide enough to take in part of the neighbours' states, so its weight in the filled states and at the Fermi level can be too high.", "These states are calculated without spin–orbit coupling, which would split Pt 5d."], "values": {"filled_shells": {"Y 4d": {"electrons_per_atom": 2.1, "centre_eV": -3.01, "lower_mark_eV": -7.3, "upper_mark_eV": -0.4}, "Pt 5d": {"electrons_per_atom": 9.0, "centre_eV": -3.92, "lower_mark_eV": -5.5, "upper_mark_eV": -2.2}, "Ga 4s": {"electrons_per_atom": 1.1, "centre_eV": -6.83, "lower_mark_eV": -9.6, "upper_mark_eV": -1.9}, "Ga 4p": {"electrons_per_atom": 2.3, "centre_eV": -3.5, "lower_mark_eV": -7.8, "upper_mark_eV": -0.6}}, "states_at_the_fermi_level_per_eV_per_atom": 0.32, "mean_states_per_eV_per_atom_in_ranges_from_the_fermi_level": {"−1.5 to 0 eV": 0.42, "−0.3 to 0 eV": 0.36, "0 to 0.3 eV": 0.32, "0 to 1.5 eV": 0.25}, "shares_at_the_fermi_level_percent": {"Ga 4p": 48, "Y 4d": 22, "Pt 5d": 14, "Ga 4s": 6, "the rest": 10}, "states_at_the_fermi_level_per_eV_per_atom_of_its_element": {"Y 4d": 0.57, "Pt 5d": 0.18, "Ga 4s": 0.041, "Ga 4p": 0.31}}, "structure": {"cell": {"a": 6.834, "b": 4.225, "c": 9.827}, "sites": [["Y", "2a", 0, 0, 0], ["Mg", "2b", 0.5, 0, 0.1557], ["Pt", "2a", 0, 0, 0.2864], ["Pt", "2b", 0.5, 0, 0.872], ["Ga", "4c", 0.2046, 0, 0.7094], ["Ga", "4c", 0.306, 0, 0.4412]], "relaxed_in": "r²SCAN", "starting_structure": "a calculated one from the Open Quantum Materials Database"}, "ground_state": {"method": "r²SCAN", "program": "our DFT code", "energy_above_hull_meV_per_atom": 15, "magnetic_order": "none"}, "notes_on_the_results": {"notes": ["Within 1.5 eV of the Fermi level the density of states, per eV and atom and averaged over about 0.1 eV, is highest (0.49) at −1.25 eV. Within 1.5 eV of the Fermi level it is lowest (0.19) at +1.10 eV."]}, "run_times": {"this_property": ["Our DFT code, r²SCAN single point with density of states (8 atoms, 405 k-points, 2,890-point k-mesh for the density of states): 47 s on 16 vCPUs (AMD EPYC)."]}}